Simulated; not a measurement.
{"formula": "Ta4Zn3", "space_group": "P6/mmm", "property": "Bader charges", "method": {"name": "r²SCAN, with Bader's analysis of the density", "program": "our DFT code", "known_error": "In our tests on over 100 crystals, our DFT code's and VASP's mean charges of an element differed by 0.01 e in the median, and by about 0.3 e at most, in perchlorates, where our DFT code's match a calculation with all the electrons."}, "notes": ["Sites are numbered by element in the order of the structure's list, and are given only where an element's atoms differ by 0.05 e or more.", "A Bader charge is not an oxidation state: in a salt it's usually smaller, and in an alloy it also counts how the atoms share the space.", "Our own script averages the atoms' charges, and gives any maximum of the density on a bond between two like atoms of a non-metal or metalloid to those atoms.", "Electrons between the atoms, as in an electride, count as an atom's unless the density has a maximum there.", "The values leave out spin–orbit coupling."], "values": {"mean_charges_e": {"Ta": 0.41, "Zn": -0.54}, "charges_of_unlike_sites_e": {"Ta1": 0.44, "Ta2": 0.37}, "mean_basin_volumes_Å3": {"Ta": 17.1, "Zn": 14.2}}, "structure": {"cell": {"a": 5.019, "c": 5.1}, "sites": [["Ta", "2c", "1/3", "2/3", 0], ["Ta", "2e", 0, 0, 0.2392], ["Zn", "3g", 0.5, 0, 0.5]], "relaxed_in": "r²SCAN", "starting_structure": "a calculated one, made by putting other elements into a structure from the Materials Project or the Crystallography Open Database and relaxing it with the learned potential PET-OMat"}, "ground_state": {"method": "r²SCAN", "program": "our DFT code", "energy_above_hull_meV_per_atom": 0, "magnetic_order": "none"}, "run_times": {"this_property": ["Our DFT code, r²SCAN single point with Bader charges (7 atoms, 10×10×10 k-mesh): 25 s on 4 vCPUs (AMD EPYC)."]}}